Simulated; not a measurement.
{"formula": "Mg5Pd4Ag", "space_group": "P4/mmm", "property": "Bader charges", "method": {"name": "r²SCAN, with Bader's analysis of the density", "program": "our DFT code", "known_error": "In our tests on over 100 crystals, our DFT code's and VASP's mean charges of an element differed by 0.01 e in the median, and by about 0.3 e at most, in perchlorates, where our DFT code's match a calculation with all the electrons."}, "notes": ["Sites are numbered by element in the order of the structure's list, and are given only where an element's atoms differ by 0.05 e or more.", "A Bader charge is not an oxidation state: in a salt it's usually smaller, and in an alloy it also counts how the atoms share the space.", "Our own script averages the atoms' charges, and gives any maximum of the density on a bond between two like atoms of a non-metal or metalloid to those atoms.", "Electrons between the atoms, as in an electride, count as an atom's unless the density has a maximum there."], "structure": {"cell": {"a": 3.141, "c": 16.386}, "sites": [["Mg", "1a", 0, 0, 0], ["Mg", "2g", 0, 0, 0.1945], ["Mg", "2g", 0, 0, 0.3888], ["Pd", "2h", 0.5, 0.5, 0.0968], ["Pd", "2h", 0.5, 0.5, 0.2917], ["Ag", "1d", 0.5, 0.5, 0.5]], "relaxed_in": "r²SCAN", "starting_structure": "a calculated one from the Alexandria database"}, "values": {"mean_charges_e": {"Mg": 1.58, "Pd": -1.65, "Ag": -1.29}, "charges_of_unlike_sites_e": {"Pd1": -1.59, "Pd2": -1.71}, "mean_basin_volumes_Å3": {"Mg": 5.7, "Pd": 26.5, "Ag": 27.6}}, "ground_state": {"method": "r²SCAN", "program": "our DFT code", "energy_above_hull_meV_per_atom": 0, "magnetic_order": "none"}, "run_times": {"this_property": ["Our DFT code, r²SCAN single point with Bader charges (10 atoms, 512 k-points): 20 s on 4 vCPUs (AMD EPYC)."]}}